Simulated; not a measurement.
{"formula": "La2Co3IrP4", "space_group": "P-4m2", "property": "magnetic ground state among collinear orders", "method": {"name": "r²SCAN", "program": "dft", "known_error": "On metals of V to Ni other than oxides and halides in our tests, it told rightly whether a magnet has a net moment or is an antiferromagnet in 82 of 96, made strong magnets' net moments 14% too large on average, and gave moments to 13 of 22 that have no magnetic order. Its competing phases and elements may have used any of our builds. Put on one zero, their energies agreed within 0.13 meV per atom in nine of ten, but about one magnetic run in fifty ended in another state."}, "notes": ["The moments are spins alone, and a site's is that within a sphere whose radius is about 0.4 of its atom's shortest bond.", "A label such as Co1 counts that element's sites, in the structure's order.", "The values with spin–orbit coupling rest on a further run, with no atom moved and the spins started along c. All the others leave it out.", "r²SCAN puts the magnetic metals Cr, Fe and Co too low in energy beside many of their compounds, so one that has been made can seem unstable, most of all where that element is among its competing phases.", "Plain r²SCAN's moments in the antiferromagnetic metals that we tested were about right where the measured ones are large, but 1 to 2 μB too high where those are about 2 μB or less. Plain r²SCAN also gives moments, small or large, to many metals that have no magnetic order."], "caution": "Some of these results are doubtful; see the notes after them.", "values": {"magnetic_order": "antiferromagnetic", "kind_of_order_is_decided_in_this_method": true, "net_moment_μB_per_formula_unit": 0.0, "site_moments_μB": {"Co1": [1.19, -1.19]}, "with_spin_orbit": {"sizes_of_spin_moments_μB": {"Co": {"from": 0.0, "to": 1.17}}}, "without_it_on_the_same_k_points": {"sizes_of_spin_moments_μB": {"Co": {"from": 0.0, "to": 1.18}}}, "list_of_orders": [{"order": "spins opposed in all of the Co1–Co1 pairs at 4.07 Å and half at 9.33 Å", "energy_meV_per_magnetic_atom": -18.8}, {"order": "the ground state's order (spins opposed in all of the Co1–Co1 pairs at 4.07 Å and all at 9.33 Å)", "energy_meV_per_magnetic_atom": -18.6}, {"order": "spins opposed in all of the Co1–Co1 pairs at 4.07 Å and none at 9.33 Å", "energy_meV_per_magnetic_atom": -16.4}, {"order": "spins opposed in none of the Co1–Co1 pairs at 4.07 Å and all at 9.33 Å", "energy_meV_per_magnetic_atom": -1.2}, {"order": "parallel spins", "energy_meV_per_magnetic_atom": 0}]}, "structure": {"cell": {"a": 4.081, "c": 9.32}, "sites": [["La", "2g", 0, 0.5, 0.262], ["Co", "1a", 0, 0, 0], ["Co", "2g", 0, 0.5, 0.6064], ["Ir", "1b", 0.5, 0.5, 0], ["P", "1c", 0.5, 0.5, 0.5], ["P", "1d", 0, 0, 0.5], ["P", "2g", 0, 0.5, 0.8641]], "relaxed_in": "r²SCAN", "starting_structure": "a calculated one from the Alexandria database"}, "ground_state": {"method": "r²SCAN", "program": "dft", "energy_above_hull_meV_per_atom": 54}, "notes_on_the_results": {"notes": ["By their coarse meshes of k-points, the list's energies can be several meV off.", "Spins are opposed in all of the Co1–Co1 pairs at 4.08 Å and in none at 5.77 Å. The spins form alternating (111) layers, 2.8 Å apart.", "This is the lowest state found from eight collinear starts. The list's distances and energies, per magnetic atom, are from rougher runs with fewer k-points, on the structure relaxed from parallel spins. With the two compared states relaxed and with the full k-points, this state lies 23 meV per magnetic atom below parallel spins. The order that is lowest in the list ends 1.7 meV per magnetic atom above this one. The list leaves out further states, from +43 up. The atoms that count as magnetic here are 1/3 of the Co."]}}